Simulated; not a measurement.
{"formula": "MgWIr2", "space_group": "P4/mmm", "property": "electric field gradients and quadrupole couplings", "method": {"name": "r²SCAN", "program": "dft", "known_error": "These runs use's own PAW data, which differ from the ground state's."}, "notes": ["The gradients are for atoms at rest. Vzz is the tensor's principal value of largest size. A coupling is the size of eQVzz/h, for the isotope's tabulated quadrupole moment Q (Stone, IAEA, INDC(NDS)-0833, 2021).", "Spin–orbit coupling is left out, which can move the gradients at and beside W and Ir. In our tests it moved some heavy elements' by next to nothing, and Bi's in Bi₂Se₃ by over half."], "caution": "Some of these results are doubtful; see the notes after them.", "structure": {"cell": {"a": 2.871, "c": 7.265}, "sites": [["Mg", "1a", 0, 0, 0], ["W", "1b", 0, 0, 0.5], ["Ir", "2h", 0.5, 0.5, 0.2566]], "relaxed_in": "r²SCAN", "starting_structure": "a calculated one from the Alexandria database"}, "values": {"sites": {"Mg": {"Vzz_1e21_V_per_m2": 0.0}, "W": {"Vzz_1e21_V_per_m2": null}, "Ir": {"Vzz_1e21_V_per_m2": 19.0, "asymmetry": 0.0, "Vzz_axis": "along c", "isotope": "191Ir", "quadrupole_coupling_size_MHz": 374, "highest_NQR_line_MHz": 187}}}, "ground_state": {"method": "r²SCAN", "program": "dft", "energy_above_hull_meV_per_atom": 5, "magnetic_order": "none"}, "notes_on_the_results": {"notes": ["In 10²¹ V/m², Vzz comes out as +0.19 (asymmetry 0.00) at W. That isn't given as a value, since it changes much with the k-points.", "By Löwdin's projections in the DFT code, Ir's d orbitals hold 8.14 electrons, and dxy + dx²−y² − (dxz + dyz)/2 − dz² is −0.08, with z along the axis of Vzz. These counts move charge from anions to cations, so they compare only between sites with like neighbours, and to about 0.03 electron. A positive imbalance makes Vzz more positive, but uneven p orbitals, which aren't counted, often outweigh it.", "At Mg, Vzz is under 0.005 in size, and is counted as zero.", "The gradient at Ir is less sure than the known error says."]}, "run_times": {"this_property": ["r²SCAN single point with electric field gradients (4 atoms, 16,820 k-points): 81 s on 4 vCPUs (Intel Xeon).", "r²SCAN single point with electric field gradients on a coarser k-mesh as a check (4 atoms, 6,272 k-points): 49 s on 4 vCPUs (Intel Xeon).", "r²SCAN single point (4 atoms, 3,468 k-points): 18 s on 4 vCPUs (AMD EPYC).", "Together these used 9.9 vCPU-minutes."]}}